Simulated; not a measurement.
{"formula": "Tl5InO4", "space_group": "C2/m", "property": "Bader charges", "method": {"name": "r²SCAN+rVV10, with Bader's analysis of the density", "program": "our DFT code", "known_error": "In our tests on over 100 crystals, our DFT code's and VASP's mean charges of an element differed by 0.01 e in the median, and by about 0.3 e at most, in perchlorates, where our DFT code's match a calculation with all the electrons."}, "notes": ["Sites are numbered by element in the order of the structure's list, and are given only where an element's atoms differ by 0.05 e or more.", "A Bader charge is not an oxidation state: in a salt it's usually smaller, and in an alloy it also counts how the atoms share the space.", "Our own script averages the atoms' charges, and gives any maximum of the density on a bond between two like atoms of a non-metal or metalloid to those atoms.", "The values leave out spin–orbit coupling.", "The remaining notes are on the crystal's structure and ground state.", "The gap of an oxide of Zn, Cd, In or tetravalent Sn in r²SCAN+rVV10 is often half the real one."], "structure": {"cell": {"a": 16.107, "b": 3.368, "c": 7.508, "beta": 102.33}, "sites": [["Tl", "2a", 0, 0, 0], ["Tl", "4i", 0.3363, 0, 0.2], ["Tl", "4i", 0.3458, 0, 0.6762], ["In", "2c", 0, 0, 0.5], ["O", "4i", 0.1382, 0, 0.5484], ["O", "4i", 0.4948, 0, 0.3041]], "relaxed_in": "r²SCAN+rVV10", "starting_structure": "a calculated one from the Alexandria database"}, "values": {"mean_charges_e": {"Tl": 0.61, "In": 1.89, "O": -1.23}, "charges_of_unlike_sites_e": {"O1": -1.2, "O2": -1.26}, "mean_basin_volumes_Å3": {"Tl": 27.0, "In": 11.9, "O": 13.0}}, "ground_state": {"method": "r²SCAN+rVV10", "program": "our DFT code", "energy_above_hull_meV_per_atom": 22, "magnetic_order": "none"}, "run_times": {"this_property": ["Our DFT code, r²SCAN+rVV10 single point with Bader charges (10 atoms, 192 k-points): 38 s on 4 vCPUs (Intel Xeon)."]}}